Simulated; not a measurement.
{"formula": "KNa2Tl3Br6", "space_group": "C2/m", "property": "Bader charges", "method": {"name": "r²SCAN+rVV10, with Bader's analysis of the density", "program": "our DFT code", "known_error": "In our tests on over 100 crystals, our DFT code's and VASP's mean charges of an element differed by 0.01 e in the median, and by about 0.3 e at most, in perchlorates, where our DFT code's match a calculation with all the electrons."}, "notes": ["A Bader charge is not an oxidation state: in a salt it's usually smaller, and in an alloy it also counts how the atoms share the space.", "Our own script averages the atoms' charges, and gives any maximum of the density on a bond between two like atoms of a non-metal or metalloid to those atoms.", "The values leave out spin–orbit coupling.", "The remaining notes are on the crystal's structure and ground state.", "Without spin–orbit coupling, the gap in r²SCAN+rVV10 of a halide of Tl or Pb is typically about 10% too narrow.", "With spin–orbit coupling a gap in r²SCAN+rVV10 is usually too narrow, so it needn't be nearer the real one than the gap without."], "structure": {"cell": {"a": 19.766, "b": 4.441, "c": 9.14, "beta": 105.37}, "sites": [["K", "2a", 0, 0, 0], ["Na", "4i", 0.3288, 0, 0.6634], ["Tl", "2c", 0, 0, 0.5], ["Tl", "4i", 0.3369, 0, 0.1747], ["Br", "4i", 0.1703, 0, 0.106], ["Br", "4i", 0.1743, 0, 0.5647], ["Br", "4i", 0.4838, 0, 0.7463]], "relaxed_in": "r²SCAN+rVV10", "starting_structure": "a calculated one from the Alexandria database"}, "values": {"mean_charges_e": {"K": 0.83, "Na": 0.88, "Tl": 0.67, "Br": -0.76}, "mean_basin_volumes_Å3": {"K": 20.8, "Na": 10.0, "Tl": 32.7, "Br": 41.3}}, "ground_state": {"method": "r²SCAN+rVV10", "program": "our DFT code", "energy_above_hull_meV_per_atom": 32, "magnetic_order": "none"}, "run_times": {"this_property": ["Our DFT code, r²SCAN+rVV10 single point with Bader charges (12 atoms, 108 k-points): 9 s on 16 vCPUs (Intel Xeon)."]}}